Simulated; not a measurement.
{"molecule": "RuH2(CO)3", "what": "The cross section and rate for the ionisation of tricarbonyldihydridoruthenium by electrons, with its polarisability, in the gas", "formula": "C3H2O3Ru", "ligands": {"CO": "carbonyl"}, "about": "Each species is calculated as one molecule in vacuum, in its lowest form found. Molecules are chosen to fill series, and some have never been made.", "series": ["The ions of Ru(CO)3X2, in the gas", "The ions of RuHₙ(CO)3, in the gas", "The ions of RuH2(CO)ₙ, in the gas"], "method": {"structure": "The lowest form found of the neutral, a singlet, from starts that the learned potential OrbMol-v2 proposed. It was relaxed in ωB97X-D3(BJ), in PySCF.", "cross_section": "The binary-encounter-Bethe (BEB) model of Kim and Rudd (Phys. Rev. A 50, 3954), a formula with no fitted constant, on the binding and kinetic energies of Hartree–Fock orbitals from PySCF 2.15.1. Those are in def2-TZVP. The level with the largest share (68%) of the orbital that ωB97X-D3(BJ)'s ion lacks is moved to ωB97M-V's vertical ionisation energy, as is any that lies above that, and the others keep Hartree–Fock's energies, which are often too deep. The rates depend strongly on those levels, so they're rougher than the peak. It's the total over all the ions that a collision gives, but leaves out excitation followed by autoionisation. Orbitals of like energies are listed together. Atoms beyond Ne have that basis uncontracted, and SBKJC core potentials, after Huo and Kim (Chem. Phys. Lett. 319, 576). Ionisation from those cores is left out.", "on_G₀W₀'s_levels": "The same sum, on ωB97X-D3(BJ)'s orbitals in that basis, with their binding energies from PySCF's G₀W₀ (density-fitted, by analytic continuation), and with no level moved. Each estimates a band of the photoelectron spectrum, without spin–orbit coupling, though beyond about 20 eV a real band often breaks up into satellites. Levels that DFT puts deeper than 40 eV only keep DFT's energies, and are marked so. A level's make-up is Löwdin's, in the free atoms' orbitals.", "dipole_and_polarisability": "ωB97M-V without its VV10 term, in PySCF, with all electrons in x2c-TZVPPall and diffuse functions. The polarisability is the electronic part alone, from the dipole in small static fields."}, "checks_against_measurements": ["On 1 measured peak cross section of a transition metal's compound, BEB on Hartree–Fock's levels is off by 0.30 Å² (2.0%), but that is too few to judge. BEB on G₀W₀'s levels is off by 9.7%.", "The rates, and the cross sections away from the peak, aren't checked.", "On 23 measured first photoelectron bands of transition metals' compounds (mostly closed shells), G₀W₀ is off by a mean of 0.25 eV (2.6%) and at most 0.7 eV, which passes the limit of 5% that was set beforehand. Their deeper levels aren't checked.", "On 16 measured polarisabilities (of hydrides, halides, three metallocenes and OsO4), ωB97M-V is off by a mean of 0.31 Å³ (3.6%), which passes the limit of 6% that was set beforehand, as do its trends. It had no case like this one, so this counts as unchecked."], "vertical_ionisation_energy_eV": {"ωB97M-V": 9.24, "PBE0-D3(BJ)": 9.38, "r²SCAN-D4": 9.5, "B2GP-PLYP-D3(BJ)": 9.51, "CCSD(T)": 9.35}, "Hartree–Fock_orbitals_[binding_eV,kinetic_eV,electrons]": [[11.1, 34.4, 2], [11.2, 60.0, 2], [11.5, 56.4, 2, "moved to the ionisation energy"], [11.6, 62.9, 2], [12.7, 33.3, 2], [16.7, 51.5, 2], [17.8, 52.9, 10], [18.1, 50.5, 4], [19.1, 50.2, 2], [22.2, 70.7, 4], [22.6, 64.9, 2], [41.5, 78.0, 6], [60.5, 59.5, 6], [87.9, 37.2, 2], [310.1, 436.2, 6], [562.4, 794.4, 6]], "BEB_cross_section_Å²": {"10 eV": 0.0819, "12 eV": 0.472, "15 eV": 1.64, "20 eV": 3.78, "30 eV": 8.03, "50 eV": 11.9, "70 eV": 13.2, "100 eV": 13.4, "200 eV": 11.4, "500 eV": 7.06, "1000 eV": 4.38}, "its_peak": {"eV": 90, "Å²": 13.4}, "BEB_rate_coefficient_for_Maxwellian_electrons_m³_per_s": {"kT = 2 eV": {"value": 2.7e-16, "with_the_methods'_highest_and_lowest_ionisation_energies": [2.5e-16, 2.7e-16]}, "kT = 3 eV": {"value": 2.2e-15, "with_the_methods'_highest_and_lowest_ionisation_energies": [2.1e-15, 2.2e-15]}, "kT = 5 eV": {"value": 1.5e-14, "with_the_methods'_highest_and_lowest_ionisation_energies": [1.4e-14, 1.5e-14]}, "kT = 10 eV": {"value": 8.1e-14, "with_the_methods'_highest_and_lowest_ionisation_energies": [7.9e-14, 8.1e-14]}}, "on_G₀W₀'s_levels": {"G₀W₀_levels_[binding_eV,kinetic_eV,electrons,make-up]": [[9.3, 61.3, 2, "85% Ru 4d"], [9.6, 60.8, 2, "75% Ru 4d"], [9.9, 61.5, 2, "78% Ru 4d"], [10.6, 32.1, 2, "54% H 1s"], [12.2, 36.7, 2, "46% H 1s, 41% Ru 4d"], [14.6, 52.8, 2, "40% C 2s, 29% C 2p"], [15.9, 53.7, 4, "49% O 2p, 25% C 2p"], [16.3, 53.2, 8, "64% O 2p, 30% C 2p"], [16.5, 50.9, 2, "59% O 2p, 33% C 2p"], [16.7, 56.1, 2, "37% O 2p"], [19.2, 70.4, 4, "53% O 2p, 20% O 2s"], [19.5, 62.0, 2, "35% O 2p, 27% C 2s"], [35.2, 79.1, 6, "57% O 2s"], [53.5, 59.9, 6, "98% Ru 4p", "DFT's"], [77.0, 37.4, 2, "94% Ru 4s", "DFT's"], [283.4, 435.4, 6, "99% C 1s", "DFT's"], [525.6, 793.7, 6, "100% O 1s", "DFT's"]], "BEB_cross_section_Å²": {"10 eV": 0.114, "12 eV": 0.863, "15 eV": 2.26, "20 eV": 5.22, "30 eV": 10.1, "50 eV": 14.3, "70 eV": 15.6, "100 eV": 15.6, "200 eV": 13.1, "500 eV": 8.03, "1000 eV": 4.96}, "its_peak": {"eV": 85, "Å²": 15.7}, "BEB_rate_coefficient_for_Maxwellian_electrons_m³_per_s": {"kT = 2 eV": 4.2e-16, "kT = 3 eV": 3.2e-15, "kT = 5 eV": 2e-14, "kT = 10 eV": 1e-13}, "agreement": "Its first level, at 9.31 eV, is 1% above ωB97M-V's vertical ionisation energy without its spin–orbit shift. Its peak is 17% above that on Hartree–Fock's levels, and its rate at kT = 3 eV is 45% above theirs."}, "in_ωB97M-V": {"dipole_moment_D": 1.45, "mean_polarisability_Å³": 12.5}, "atoms_in_ωB97X-D3(BJ)_Å": "Ru 0.000 0.000 0.000; H 1.428 0.546 -0.606; H -0.633 0.375 -1.353; C -1.764 -0.608 0.574; O -2.820 -0.939 0.832; C -0.237 1.876 0.402; O -0.353 2.998 0.521; C 0.533 -1.612 -0.926; O 0.858 -2.488 -1.568", "run_times": ["ωB97X-D3(BJ) relaxations of a neutral species, with its vibrations, and its single points in four functionals and with spin–orbit coupling, and its ions at that structure, its Hartree–Fock orbitals and its dipole in small fields, in PySCF (9 atoms): 635 s on 8 vCPUs (AMD EPYC).", "ωB97X-D3(BJ) single points of a neutral and its cation, with the neutral's Hartree–Fock orbitals and G0W0 levels, in PySCF (9 atoms): 78 s on 4 vCPUs (Intel Xeon)."]}